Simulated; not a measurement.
{"formula": "NaLi2Sb", "space_group": "Fm-3m", "property": "band gap under pressure", "method": {"name": "r²SCAN, from cells of slightly less and more volume with the shape and atoms relaxed, at 0 K", "program": "dft", "known_error": "In our tests of r²SCAN on nine mostly stiff crystals without moments, the gap's dE/d ln V was on average 1.0 eV from the measured one and its dE/dP 7 meV per GPa, though a soft crystal's error per GPa can be many times that."}, "notes": ["The slopes leave out spin–orbit coupling, which can change them.", "The remaining notes are on the crystal's structure and ground state.", "With spin–orbit coupling a gap in r²SCAN is usually too narrow, so it needn't be nearer the real one than the gap without."], "caution": "Some of these results are doubtful; see the notes after them.", "values": {"gap_slope_with_pressure_meV_per_GPa": 18.0, "gap_slope_with_log_volume_eV": -0.56, "least_direct_gap_slope_with_log_volume_eV": -5.9, "hydrostatic_bulk_modulus_GPa": 30.9}, "structure": {"cell": {"a": 6.809}, "sites": [["Na", "4a", 0, 0, 0], ["Li", "8c", 0.25, 0.25, 0.25], ["Sb", "4b", 0.5, 0.5, 0.5]], "relaxed_in": "r²SCAN", "starting_structure": "a calculated one from the Materials Project"}, "ground_state": {"method": "r²SCAN", "program": "dft", "energy_above_hull_meV_per_atom": 0, "band_gap_eV": 1.19, "band_gap_with_spin_orbit_eV": 0.99, "magnetic_order": "none"}, "notes_on_the_results": {"notes": ["With 2% less and more volume (steps of 0.02 in ln V), and the shape and atoms relaxed, the pressure changes by +0.64 and −0.59 GPa, which is a bulk modulus of 30.9 GPa.", "The r²SCAN gap changes by +11 meV when squeezed and by −11 meV when stretched, so dE/d ln V is −0.56 eV and dE/dP is 18.0 meV per GPa.", "The least direct gap changes by +120 meV when squeezed and by −116 meV when stretched, so its dE/d ln V is −5.90 eV and its dE/dP is 190.8 meV per GPa.", "A slope of under 1 eV in the volume is within the method's error, so even its sign is unsure.", "The remaining notes are on the crystal's structure and ground state.", "Without spin–orbit coupling, a narrow gap in r²SCAN of a compound of Sb, Te, Hg or Tl can be too wide as well as too narrow."]}, "run_times": {"this_property": ["r²SCAN relaxation in a fixed cell, 3 runs (4 atoms, 8×8×8 k-mesh, 1 step): 5 to 8 s each on 4 vCPUs (AMD EPYC), summing to 18 s.", "r²SCAN single point with band energies, 3 runs (4 atoms, 5×5×5 k-mesh, bands at 20 k-points): 4 to 5 s each on 4 vCPUs (AMD EPYC), summing to 14 s.", "Together these used 2.1 vCPU-minutes."]}}